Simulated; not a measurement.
{"formula": "CuNi3Sn2S8", "space_group": "Imm2", "property": "Mössbauer parameters", "of": {"nucleus": "119Sn"}, "method": {"name": "r²SCAN", "program": "dft", "known_error": "In our tests its isomer shifts missed 27 measured ones by 0.12 mm/s on average, and its splittings were typically a quarter off, and too large for tin(II)."}, "notes": ["The parameters are for atoms at rest. Velocities are for the γ ray of 23.87 keV. The splitting has the sign of eQVzz, for the excited level's tabulated quadrupole moment Q of −132 mb (Stone, IAEA, INDC(NDS)-0833, 2021).", "The hyperfine field rests on the calculated magnetic order, leaves out its orbital and dipolar parts, and isn't given as a value. At Sb in Pd₂MnSb it was 15% too large (Phys. Rev. C 13, OSTI 7362589).", "The isomer shift is against CaSnO₃ or SnO₂, from the density at the nucleus by a straight line that is fitted to the measured shifts of 27 sites. How well it ranks similar crystals hasn't been tested.", "Spin–orbit coupling is left out, which can move the gradients at and beside Sn. In our tests it moved some heavy elements' by next to nothing, and Bi's in Bi₂Se₃ by over half.", "The gradients are those of the magnetic state, whose order, uneven filling of the orbitals or slight distortion can give a site a gradient or an asymmetry that the structure's symmetry forbids.", "The remaining notes are on the crystal's structure and ground state.", "Without a U, r²SCAN can turn an insulating sulfide or selenide with moments into a metal, as r²SCAN did GaV₄S₈ in our tests, though most such metals had no gap in HSE06 either.", "r²SCAN can give a metal moments that are too large, or that the real one lacks, and can choose the wrong order."], "caution": "The crystal's structure or ground state is in some doubt; see the notes after the results.", "structure": {"cell": {"a": 7.032, "b": 7.222, "c": 10.03}, "sites": [["Cu", "2a", 0, 0, 0], ["Ni", "2b", 0, 0.5, 0.2766], ["Ni", "4c", 0.2513, 0, 0.3866], ["Sn", "4d", 0, 0.2512, 0.6388], ["S", "4c", 0.246, 0, 0.1492], ["S", "4c", 0.258, 0, 0.6262], ["S", "4d", 0, 0.2261, 0.3853], ["S", "4d", 0, 0.274, 0.8881]], "relaxed_in": "r²SCAN", "starting_structure": "a calculated one from the Materials Project"}, "values": {"sites": {"Sn": {"isomer_shift_mm_per_s": 1.32, "quadrupole_splitting_mm_per_s": 0.32, "Vzz_1e21_V_per_m2": -3.85, "asymmetry": 0.03, "Vzz_axis": "at 16° to its shortest bond (to S)", "contact_hyperfine_field_T": null}}}, "ground_state": {"method": "r²SCAN", "program": "dft", "energy_above_hull_meV_per_atom": 42, "magnetic_order": "ferrimagnetic", "kind_of_order_is_decided_in_this_method": false}, "notes_on_the_results": {"notes": ["At Sn the calculation gives a contact hyperfine field of +6.6 T, counted as positive along the crystal's net spin moment.", "By Löwdin's projections, Sn's valence shell holds 1.20 s and 1.99 p electrons, of which the p orbital along the axis of Vzz holds 0.68 electrons, and the two across it 0.66 each on average. These counts move charge from anions to cations, so they compare only between sites with like neighbours, and to about 0.03 electron. In our tests an imbalance of under 0.2 electron followed the gradient poorly. In a few test crystals an s electron was worth about +3.6 mm/s of shift, and a p electron −0.4.", "The remaining notes are on the crystal's structure and ground state.", "The magnetic order is undecided, since the lowest states are too close to rank with confidence."]}, "run_times": {"this_property": ["r²SCAN single point with electric field gradients, 2 runs (14 atoms, spin-polarised): 73 s (7×7×7 k-mesh) and 2.0 min (9×9×9 k-mesh) on 16 vCPUs (AMD EPYC).", "r²SCAN single point (14 atoms, 384 k-points, spin-polarised): 79 s on 16 vCPUs (AMD EPYC).", "Together these used 72 vCPU-minutes."]}}